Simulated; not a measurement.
{"formula": "Sc7RhCl12", "space_group": "R-3", "property": "electric field gradients and quadrupole couplings", "method": {"name": "r²SCAN", "program": "dft", "known_error": "In our tests on 74 crystals, none a known magnet or with a U, 83 quadrupole couplings lay typically 10% from the measured ones, but small ones can be far off, and in four salts with nearly degenerate d orbitals Fe's Mössbauer splittings were mostly 1.6 to 3 times too large."}, "notes": ["The gradients are for atoms at rest. Vzz is the tensor's principal value of largest size. A coupling is the size of eQVzz/h, for the isotope's tabulated quadrupole moment Q (Stone, IAEA, INDC(NDS)-0833, 2021). A site's number counts its element's sites in the structure's order.", "The remaining notes are on the crystal's structure and ground state.", "Without a U, r²SCAN can turn an insulating oxide or halide with moments into a metal.", "r²SCAN can give a metal moments that are too large, or that the real one lacks, and can choose the wrong order."], "caution": "Some of these results are doubtful; see the notes after them.", "structure": {"cell": {"a": 13.388, "c": 9.138}, "sites": [["Sc", "3a", 0, 0, 0], ["Sc", "18f", 0.0447, 0.1702, 0.3442], ["Rh", "3b", 0, 0, 0.5], ["Cl", "18f", 0.0236, 0.5845, 0.1579], ["Cl", "18f", 0.048, 0.1747, 0.8371]], "relaxed_in": "r²SCAN", "starting_structure": "a guess, made by putting other elements into another crystal's structure, and relaxing or resizing it with learned potentials"}, "values": {"sites": {"Sc1": {"Vzz_1e21_V_per_m2": 3.65, "asymmetry": 0.25, "isotope": "45Sc", "quadrupole_coupling_size_MHz": 19.4, "highest_NQR_line_MHz": 4.13}, "Sc2": {"Vzz_1e21_V_per_m2": -4.11, "asymmetry": 0.55, "isotope": "45Sc", "quadrupole_coupling_size_MHz": 21.9, "highest_NQR_line_MHz": 4.54}, "Rh": {"Vzz_1e21_V_per_m2": 14.6, "asymmetry": 0.24}, "Cl1": {"Vzz_1e21_V_per_m2": -6.35, "asymmetry": 0.84, "isotope": "35Cl", "quadrupole_coupling_size_MHz": 12.6, "highest_NQR_line_MHz": 6.98}, "Cl2": {"Vzz_1e21_V_per_m2": -1.82, "asymmetry": 0.38, "isotope": "35Cl", "quadrupole_coupling_size_MHz": 3.59, "highest_NQR_line_MHz": 1.84}}}, "ground_state": {"method": "r²SCAN", "program": "dft", "energy_above_hull_meV_per_atom": 15, "magnetic_order": "ferrimagnetic", "kind_of_order_is_decided_in_this_method": false}, "notes_on_the_results": {"notes": ["By Löwdin's projections, Cl1's p orbital along the axis of Vzz holds 1.91 electrons, and the two across it 1.81 each on average; Cl2's p orbital along the axis of Vzz holds 1.84 electrons, and the two across it 1.82 each on average. These counts move charge from anions to cations, so they compare only between sites with like neighbours, and to about 0.03 electron. In our tests an imbalance of under 0.2 electron followed the gradient poorly.", "At Sc1, Sc2 and Rh, a coarser mesh of k-points may change the gradient by up to a quarter, or by 0.04 × 10²¹ V/m² where it is small.", "The gradients are those of the magnetic state, whose order, uneven filling of the orbitals or slight distortion can give a site a gradient or an asymmetry that the structure's symmetry forbids. Where it makes a site's atoms differ, the largest is given. Vzz runs from −6.35 to −6.07 at Cl1 and from −1.82 to −1.50 at Cl2. An NQR line leaves out the hyperfine field of that order, which would split it.", "Where the asymmetry is near 1, Vzz's sign and axis say little.", "The remaining notes are on the crystal's structure and ground state.", "The magnetic order is undecided, since the lowest states are too close to rank with confidence.", "A distortion to a lower symmetry strains the crystal by up to 0.7% and shifts atoms by up to 0.06 Å, which is averaged out in the structure that is given."]}, "run_times": {"this_property": ["r²SCAN single point with electric field gradients, 2 runs (40 atoms, spin-polarised): 4.4 min (75 k-points) and 10 min (120 k-points) on 16 vCPUs (Intel Xeon).", "r²SCAN single point (40 atoms, 108 k-points, spin-polarised): 10 min on 16 vCPUs (Intel Xeon).", "Together these used 6.7 vCPU-hours."]}}